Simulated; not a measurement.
{"material": "amorphous SiO₂/largely crystalline HfO₂ with an oxide layer of 75% Nd and 25% Mo", "family": "dipole layers between amorphous silica and largely crystalline hafnia", "design": {"dopant": "Nd", "codopant": "Mo", "share": 25}, "added_cations_1e14_per_cm2": {"Mo": 1.81, "Nd": 5.44}, "method": "Learned potentials made this structure. NEP89 quenched the two films, and PET-MAD relaxed them, and then, with every mass set to 25 u, melted the middle of the stack at 5000 K, held it at 3200 K for 4.5 ps, cooled it to 1400 K in 9 ps and then to 100 K, and relaxed it. r²SCAN in our DFT code at 500 eV (PAW, Γ point, dipole correction) then relaxed it for up to 12 steps, towards 0.12 eV/Å. Atoms tagged 0 stayed where the potentials put them, and those tagged 2 moved as one body. The undoped stacks' and crystalline oxides' values were calculated beforehand in our DFT code, with the same PAW files. A threshold shift is the vacuum step of a blank, which is the same stack with a layer of HfO₂, less this stack's. The learned potential is poor for open 4f shells, so it melted La in place of Nd, and only the DFT relaxation tells the two apart. There Nd is trivalent, with its 4f electrons held in the core, so their levels are left out of the gap.", "check_against_measurements": "This method missed its check: for six elements, differences between mean shifts were 0.32 V off, where 0.25 was allowed and predicting no change gives 0.44. That supports a large change's direction, and not its size. The other quantities are unchecked. No measured shift was compared for Mo. No measured shift was compared for Nd.", "limits": "There is no silicon channel, gate metal or fixed charge, and the layer was put at the interface by hand. The potentials have no explicit long-range electrostatics. PET-MAD's energies favour large dipoles more than r²SCAN's do, so it probably exaggerates differences between layers. The slab's free faces can set its gap. The melt's height is fixed by an assumed volume for each oxide, which the added thickness mostly repeats.", "note": "This is one small glass. Its step scatters from glass to glass by 0.6 to 1.2 V, depending on the layer, so only the mean of many is a prediction. A state's shares are as our DFT code divides it among the atoms, and another division would give other shares.", "caution": "Some of these results are doubtful; see the notes after them.", "zero_of_the_shifts": "The blank only adds HfO₂ to HfO₂, which should shift nothing, yet its vacuum step lies 0.26 ± 0.05 V from that of the stack with no layer, for an unknown cause. So the zero of these shifts is unsure by about that much, and those from the blank were mostly more negative than the measured ones.", "threshold_shift_of_all_cells_V": {"mean": -0.444, "standard_error": 0.076, "cells": 126, "mean_from_the_stack_with_no_layer": -0.181}, "r2SCAN": {"vacuum_step_hafnia_less_silica_eV": -0.796, "slab_gap_eV": 2.564, "highest_filled_state_shares": {"O": 0.95, "Si": 0.01, "Hf": 0.0, "Mo": 0.0, "Nd": 0.03}, "lowest_empty_state_shares": {"O": 0.4, "Si": 0.01, "Hf": 0.0, "Mo": 0.56, "Nd": 0.03}, "threshold_shift_V": -0.555, "largest_force_left_eV_per_angstrom": 0.107, "dopants": {"Mo": {"effective_coordination_number": 4.06, "oxygen_bond_angstrom": 1.785, "share_of_its_oxygens_on_Si": 0.22, "share_of_its_oxygens_on_Hf": 0.11}, "Nd": {"effective_coordination_number": 5.76, "oxygen_bond_angstrom": 2.429, "share_of_its_oxygens_on_Si": 0.39, "share_of_its_oxygens_on_Hf": 0.48}}, "Si_O_Si_bridges": 43, "oxygens_on_one_Si": 10, "O_O_bonds": 0}, "structure_from_the_learned_potentials": {"cell_angstrom": [10.5, 10.5, 29.0], "elements": "O O O O Si O O Si O Si O Si O O O O O Si Si O O Si Si Si O Si O O O Si O O O Si Si O O O Si O Si O O Si O Si O O Si O O O O O Si O O O O O O Si O Si Si O O O Si O O Si O O Hf O O O O O Hf O Hf Hf O O O Hf Hf O Hf Hf O O Hf Hf O O O O O O O O O Hf O O Hf Hf O O O O O O O Hf O O O Hf Hf Hf O Hf Hf O O O Hf O O O Hf O O O Hf O Hf O Hf O O Mo Nd Nd Nd O Mo O O Nd O O O O O O O O Nd Nd O O O", "tags": "11101010110011101010101001111111010100000111000000000001100111001111000111221212221211212222211111112212122121221211212111211122221221122111212211111111111111111111111", "positions_angstrom": [[3.733, 5.313, 11.647], [7.882, 8.171, 9.591], [9.69, 2.089, 11.755], [5.884, 2.443, 5.295], [0.758, 1.74, 11.35], [0.564, 1.267, 5.21], [6.628, 0.804, 13.203], [8.22, 1.629, 8.095], [8.843, 5.879, 8.83], [4.271, 5.107, 10.154], [4.979, 0.571, 7.061], [3.121, 4.092, 7.478], [7.168, 7.914, 12.173], [0.656, 9.136, 9.678], [7.897, 3.399, 14.476], [8.508, 2.124, 5.056], [9.371, 9.286, 11.591], [9.2, 8.319, 5.672], [1.465, 8.006, 8.822], [8.0, 7.351, 5.066], [5.624, 1.035, 9.581], [5.835, 0.018, 8.314], [8.356, 8.036, 11.162], [1.862, 1.843, 8.572], [3.276, 1.653, 5.426], [4.443, 7.726, 8.855], [8.423, 2.207, 9.577], [3.25, 4.934, 8.873], [9.988, 4.618, 12.974], [0.755, 3.736, 13.442], [10.141, 4.262, 10.257], [0.829, 6.558, 9.292], [7.012, 6.582, 7.343], [10.012, 5.85, 9.924], [3.934, 6.487, 5.965], [2.982, 8.134, 9.421], [9.583, 1.3, 7.292], [5.411, 6.386, 5.271], [4.66, 1.943, 6.245], [0.157, 7.94, 5.023], [6.974, 6.236, 5.742], [1.036, 0.24, 11.826], [3.19, 1.895, 9.54], [8.987, 3.188, 10.714], [1.915, 0.639, 7.481], [9.534, 1.0, 5.688], [1.792, 3.168, 7.61], [2.84, 7.321, 5.106], [8.152, 7.243, 8.304], [7.395, 0.229, 7.907], [2.162, 9.77, 5.22], [4.149, 7.168, 7.407], [7.429, 4.682, 5.424], [3.195, 5.057, 6.19], [1.643, 8.293, 5.603], [4.586, 1.945, 11.87], [5.067, 6.559, 9.823], [9.048, 9.944, 5.421], [7.467, 2.858, 7.337], [9.412, 6.718, 11.206], [5.127, 3.697, 10.08], [5.001, 0.84, 13.102], [4.41, 3.12, 7.334], [1.981, 0.748, 5.835], [4.646, 2.142, 10.245], [0.733, 1.798, 9.73], [5.412, 9.023, 8.739], [1.54, 2.858, 12.255], [7.337, 3.072, 5.729], [9.196, 7.953, 7.275], [1.437, 8.235, 7.2], [0.525, 9.268, 11.307], [9.05, 6.075, 18.657], [0.835, 5.504, 19.491], [2.2, 0.31, 23.549], [0.448, 6.709, 23.973], [3.89, 5.288, 19.335], [2.203, 9.557, 21.965], [7.861, 3.95, 11.563], [5.701, 9.564, 21.961], [9.199, 0.312, 23.547], [5.7, 7.037, 22.162], [9.07, 9.025, 19.605], [5.7, 0.314, 23.546], [2.414, 5.803, 16.977], [5.198, 10.469, 17.198], [5.7, 1.787, 22.156], [0.153, 1.68, 18.644], [7.451, 8.151, 22.445], [7.451, 4.269, 23.918], [5.7, 5.564, 23.55], [0.452, 2.897, 22.447], [3.951, 4.268, 23.922], [10.357, 5.372, 16.413], [9.375, 4.445, 19.819], [3.063, 7.832, 16.267], [1.882, 0.477, 19.041], [5.19, 3.291, 17.938], [1.014, 7.634, 15.889], [6.008, 8.649, 15.128], [0.45, 4.267, 23.918], [9.201, 7.032, 22.152], [0.394, 8.412, 20.299], [7.453, 6.711, 23.972], [5.902, 5.167, 15.899], [7.451, 2.901, 22.444], [2.2, 7.03, 22.159], [7.824, 0.128, 16.026], [3.949, 8.149, 22.449], [1.412, 4.134, 16.187], [7.451, 9.519, 23.92], [0.449, 9.516, 23.916], [7.516, 3.481, 20.25], [2.2, 1.78, 22.157], [3.904, 2.927, 20.372], [4.052, 8.323, 20.208], [3.948, 6.71, 23.977], [5.592, 3.943, 19.786], [9.201, 1.783, 22.157], [0.337, 1.04, 16.786], [4.666, 7.333, 17.458], [2.302, 4.145, 19.806], [3.95, 2.9, 22.447], [4.463, 5.089, 17.198], [7.37, 8.153, 20.313], [2.223, 9.22, 19.813], [2.2, 5.56, 23.55], [5.7, 4.315, 21.963], [3.95, 1.46, 23.973], [3.952, 9.518, 23.922], [0.454, 9.627, 16.276], [7.449, 1.461, 23.97], [9.198, 9.56, 21.962], [3.601, 7.052, 14.558], [5.684, 7.506, 19.23], [9.201, 4.31, 21.961], [0.45, 1.458, 23.976], [9.278, 0.411, 19.308], [0.448, 6.737, 17.872], [9.887, 8.579, 17.756], [9.2, 5.563, 23.544], [1.259, 8.14, 12.143], [0.451, 8.146, 22.444], [2.202, 4.309, 21.966], [6.295, 5.644, 18.796], [6.54, 9.541, 16.514], [3.476, 1.449, 16.726], [4.912, 7.737, 12.804], [0.279, 6.982, 13.804], [3.428, 3.724, 15.889], [7.906, 4.727, 13.347], [7.085, 8.522, 17.917], [8.434, 6.097, 14.356], [7.944, 4.935, 16.802], [1.794, 4.85, 14.055], [6.222, 5.215, 13.11], [2.512, 9.807, 16.056], [9.382, 3.293, 18.193], [0.493, 2.843, 14.765], [2.02, 8.104, 18.203], [10.044, 9.487, 14.56], [1.83, 3.159, 17.982], [4.153, 4.031, 13.637], [8.709, 0.717, 13.803], [4.365, 1.644, 14.39], [0.448, 3.03, 20.315], [4.403, 9.899, 12.761]]}, "structure_after_r2SCAN": {"cell_angstrom": [10.5, 10.5, 29.0], "elements": "O O O O Si O O Si O Si O Si O O O O O Si Si O O Si Si Si O Si O O O Si O O O Si Si O O O Si O Si O O Si O Si O O Si O O O O O Si O O O O O O Si O Si Si O O O Si O O Si O O Hf O O O O O Hf O Hf Hf O O O Hf Hf O Hf Hf O O Hf Hf O O O O O O O O O Hf O O Hf Hf O O O O O O O Hf O O O Hf Hf Hf O Hf Hf O O O Hf O O O Hf O O O Hf O Hf O Hf O O Mo Nd Nd Nd O Mo O O Nd O O O O O O O O Nd Nd O O O", "tags": "11101010110011101010101001111111010100000111000000000001100111001111000111221212221211212222211111112212122121221211212111211122221221122111212211111111111111111111111", "positions_angstrom": [[3.688, 5.319, 11.615], [7.853, 8.126, 9.603], [9.674, 2.007, 11.722], [5.884, 2.443, 5.295], [0.708, 1.586, 11.266], [0.564, 1.267, 5.21], [6.861, 0.666, 13.094], [8.22, 1.629, 8.095], [8.856, 5.86, 8.76], [4.251, 5.095, 10.142], [4.979, 0.571, 7.061], [3.121, 4.092, 7.478], [7.17, 7.613, 12.157], [0.597, 9.042, 9.671], [7.817, 3.204, 14.335], [8.508, 2.124, 5.056], [9.338, 9.142, 11.606], [9.2, 8.319, 5.672], [1.455, 7.961, 8.812], [8.0, 7.351, 5.066], [5.61, 1.036, 9.562], [5.835, 0.018, 8.314], [8.338, 7.91, 11.158], [1.862, 1.843, 8.572], [3.276, 1.653, 5.426], [4.434, 7.732, 8.855], [8.408, 2.146, 9.578], [3.244, 4.941, 8.858], [9.88, 4.47, 12.824], [0.611, 3.504, 13.227], [10.138, 4.18, 10.161], [0.856, 6.48, 9.225], [7.012, 6.582, 7.343], [10.029, 5.769, 9.838], [3.934, 6.487, 5.965], [2.967, 8.132, 9.409], [9.583, 1.3, 7.292], [5.411, 6.386, 5.271], [4.66, 1.943, 6.245], [0.157, 7.94, 5.023], [6.974, 6.236, 5.742], [0.98, 0.112, 11.813], [3.166, 1.907, 9.573], [8.988, 3.129, 10.695], [1.915, 0.639, 7.481], [9.534, 1.0, 5.688], [1.792, 3.168, 7.61], [2.84, 7.321, 5.106], [8.152, 7.243, 8.304], [7.395, 0.229, 7.907], [2.162, 9.77, 5.22], [4.149, 7.168, 7.407], [7.429, 4.682, 5.424], [3.195, 5.057, 6.19], [1.643, 8.293, 5.603], [4.694, 1.874, 11.873], [5.047, 6.563, 9.835], [9.048, 9.944, 5.421], [7.467, 2.858, 7.337], [9.435, 6.619, 11.133], [5.1, 3.689, 10.079], [5.247, 0.635, 12.964], [4.41, 3.12, 7.334], [1.981, 0.748, 5.835], [4.646, 2.127, 10.26], [0.687, 1.661, 9.656], [5.41, 9.019, 8.722], [1.53, 2.743, 12.069], [7.337, 3.072, 5.729], [9.196, 7.953, 7.275], [1.437, 8.235, 7.2], [0.482, 9.128, 11.307], [8.828, 5.53, 18.466], [0.609, 4.766, 19.184], [1.935, -0.474, 23.181], [0.182, 5.925, 23.605], [3.658, 4.531, 19.084], [1.938, 8.773, 21.597], [7.801, 3.901, 11.436], [5.436, 8.78, 21.593], [8.934, -0.472, 23.179], [5.435, 6.253, 21.794], [8.789, 8.295, 19.213], [5.435, -0.47, 23.178], [2.212, 5.214, 16.787], [5.096, 9.986, 17.21], [5.435, 1.003, 21.788], [-0.285, 1.025, 18.216], [7.186, 7.367, 22.077], [7.186, 3.485, 23.55], [5.435, 4.78, 23.182], [0.187, 2.113, 22.079], [3.686, 3.484, 23.554], [10.144, 4.841, 16.228], [9.128, 3.804, 19.496], [2.973, 7.28, 15.954], [1.33, -0.271, 18.566], [4.907, 2.577, 17.591], [0.958, 7.083, 15.595], [5.553, 8.264, 14.996], [0.185, 3.483, 23.55], [8.936, 6.248, 21.784], [0.159, 7.656, 19.897], [7.188, 5.927, 23.604], [5.629, 4.553, 15.601], [7.186, 2.117, 22.076], [1.935, 6.246, 21.791], [7.59, -0.414, 15.812], [3.684, 7.365, 22.081], [1.2, 3.609, 15.95], [7.186, 8.735, 23.552], [0.184, 8.732, 23.548], [7.269, 2.729, 19.907], [1.935, 0.996, 21.789], [3.644, 2.135, 20.001], [3.764, 7.612, 19.874], [3.683, 5.926, 23.609], [5.356, 3.169, 19.442], [8.936, 0.999, 21.789], [-0.25, 0.469, 16.305], [4.464, 6.682, 17.226], [2.044, 3.356, 19.45], [3.685, 2.116, 22.079], [4.246, 4.484, 16.964], [7.125, 7.4, 19.988], [1.935, 8.595, 19.474], [1.935, 4.776, 23.182], [5.435, 3.531, 21.595], [3.685, 0.676, 23.605], [3.687, 8.734, 23.554], [0.425, 9.061, 16.124], [7.184, 0.677, 23.602], [8.933, 8.776, 21.594], [3.621, 6.411, 14.324], [5.434, 6.8, 18.987], [8.936, 3.525, 21.593], [0.185, 0.674, 23.608], [8.902, -0.302, 18.908], [0.301, 6.136, 17.655], [9.71, 7.932, 17.41], [8.935, 4.779, 23.176], [1.247, 7.987, 12.089], [0.186, 7.362, 22.076], [1.938, 3.525, 21.598], [6.041, 4.915, 18.458], [6.316, 9.039, 16.365], [3.556, 0.989, 16.318], [4.913, 7.496, 12.654], [0.112, 6.714, 13.561], [3.193, 3.208, 15.625], [7.787, 4.566, 13.241], [6.895, 7.854, 17.638], [8.325, 5.885, 14.322], [7.772, 4.527, 16.548], [1.624, 4.536, 13.965], [6.114, 5.067, 12.995], [2.468, 9.285, 15.822], [9.036, 2.748, 17.812], [0.245, 2.447, 14.414], [1.855, 7.539, 17.85], [10.005, 8.999, 14.406], [1.548, 2.424, 17.613], [4.083, 3.98, 13.592], [8.897, 0.534, 14.029], [4.538, 1.252, 14.314], [0.144, 2.289, 19.926], [4.667, 9.71, 12.485]]}, "notes_on_the_results": {"known_limit": "Where our DFT code holds a lanthanide's 4f shell in the core, it uses pslibrary's PAW files with an added f projector. That projector was set by agreement with VASP, so a repeat in VASP isn't wholly independent. "}, "run_times": ["melt and quench of 2 cells with the learned potential PET-MAD, 64 runs (167 atoms): 3,159 to 6,174 s each on 4 vCPUs (AMD EPYC).", "r²SCAN relaxation in our DFT code, 128 runs (167 atoms): 173 to 892 s each on 16 vCPUs (AMD EPYC, Intel Xeon).", "HSE06 single point in our DFT code, 4 runs (167 atoms): 528 to 905 s each on 16 vCPUs (AMD EPYC)."]}